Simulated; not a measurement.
{"formula": "Sc2Ir5GaSi2", "space_group": "P4/mbm", "property": "optical response and colour of a metal", "method": {"name": "r²SCAN", "program": "dft", "known_error": "In our tests on 21 metals, its reflectance near 633 nm missed the measured one by 4 percentage points in the median, but by 19 to 28 in copper, TiN and AuAl₂, and in an earlier test by 38 in VN."}, "notes": ["The spectrum is that of independent particles, without local fields or spin–orbit coupling. The free electrons' damping isn't calculated, but taken as 0.1 eV. The transitions between bands are smeared by 0.1 eV, and their lifetimes, which would smooth peaks and dips, are left out.", "A reflectance is a flat surface's at normal incidence, and the colour is that of its mirror reflection in daylight. They and ε are means over polarisations. The film is free-standing and has that mean ε, and the sunlight is AM1.5G. The sphere is far smaller than the wavelength, and a value for a range is a mean over photon energy.", "The lowest plasmon is taken as the first energy at which ε₁ rises through zero with an ε₂ under 2, or under 5 if that zero is sharp. The strongest peak of energy loss can lie far higher. Over 8 eV ε₁ often grazes zero, so the plasmon can be many eV wide, and another zero could have counted. Its energy hasn't been tested against measurement."], "caution": "Some of these results are doubtful; see the notes after them.", "structure": {"cell": {"a": 9.368, "c": 3.441}, "sites": [["Sc", "4g", 0.1732, 0.6732, 0], ["Ir", "2c", 0, 0.5, 0.5], ["Ir", "8j", 0.0699, 0.2072, 0.5], ["Ga", "2a", 0, 0, 0], ["Si", "4g", 0.3733, 0.8733, 0]], "relaxed_in": "r²SCAN", "starting_structure": "a calculated one from the Alexandria database"}, "values": {"unscreened_plasma_energy_of_free_electrons_eV": 4.07, "least_unscreened_plasma_energy_over_polarisations_eV": 1.88, "polarisation_of_plasmon_and_onset": "along c", "lowest_plasmon_eV": 20.11, "interband_onset_eV": null, "reflectance_percent": {"450 nm": 45, "550 nm": 52, "633 nm": 56, "650 nm": 57}, "permittivity_at_633_nm": {"ε1": 7.2, "ε2": 14}, "interband_ε2": {"0.5 eV": 59, "0.75 eV": 41, "1 eV": 29, "1.25 eV": 20, "1.5 eV": 14, "2 eV": 14, "3 eV": 15, "5 eV": 12}, "colour_CIELAB": {"L*": 77, "a*": 1, "b*": 7, "C*": 8}, "sunlight_absorbed_by_an_opaque_piece_percent": 44, "daylight_through_a_10_nm_film_percent": 27, "width_of_hyperbolic_range_eV": 0.07, "absorption_of_a_small_sphere_in_water_um2_per_um3": {"400 to 700 nm": 15, "700 to 1350 nm": 3.4}, "mean_interband_ε2_from_800_to_2500_nm": 31}, "ground_state": {"method": "r²SCAN", "program": "dft", "energy_above_hull_meV_per_atom": 17, "magnetic_order": "none"}, "notes_on_the_results": {"notes": ["The free electrons' plasma energy is 4.07 eV (1.9 across c and 6.5 along c). The plasmon is given for light polarised along c, where the crystal conducts best. That polarisation's ε₁ first rises through zero at 2.59 eV, but with an ε₂ of 6.7 that is too damped to count as a plasmon. The lowest zero that is sharp, or has little loss, is the plasmon at 20.11 eV.", "Up to 8 eV, the mean ε₂ of the transitions between bands has a local peak of 18 at 2.5 eV. For light polarised along c, the ε₂ of the transitions between bands is already over 1 at 0.3 eV, the lowest energy that is looked at, so no onset is given. A clear window, in which it stays under 1 just above the plasmon, is looked for only where the plasmon lies under 5 eV.", "At 633 nm, by axis, ε is 16 + 17i across c and −11 + 7.2i along c. Depending on the polarisation, it reflects 47% across c and 74% along c, a contrast of 28 points by the unrounded values.", "The absorption of a small sphere of it in water has no strong, clear peak between 0.5 and 5 eV, but rises to 41 μm² per μm³ by 5 eV. The sphere's plasmon needs ε₁ near −3.5 and a small ε₂.", "From 1.49 eV to 1.56 eV the crystal is hyperbolic: ε₁ is negative for one polarisation and positive for another, and in both larger in size than ε₂. The loss matters least at 1.52 eV, where ε is 16 + 15i across c and −28 + 13i along c. Its lower end is set by the positive ε₁, and just beyond it ε is 15 + 15i across c. Its upper end is set by the positive ε₁, and just beyond it ε is 16 + 16i across c.", "Its free electrons move almost only along one direction. Such a metal often opens a gap by a Peierls distortion, which needs a larger cell or less symmetry than the relaxation allows."]}, "run_times": {"this_property": ["r²SCAN single point with independent-particle optics (20 atoms, 224 k-points, 112-point k-mesh for the optics, 297 bands, k·p interpolation between the k-points): 5.8 min on 4 vCPUs (Intel Xeon)."]}}